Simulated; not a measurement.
{"formula": "W2Rh9Zn", "space_group": "P4/mmm", "property": "optical response and colour of a metal", "method": {"name": "r²SCAN", "program": "dft", "known_error": "In our tests on 21 metals, its reflectance near 633 nm missed the measured one by 4 percentage points in the median, but by 19 to 28 in copper, TiN and AuAl₂, and in an earlier test by 38 in VN."}, "notes": ["The spectrum is that of independent particles, without local fields or spin–orbit coupling. The free electrons' damping isn't calculated, but taken as 0.1 eV. The transitions between bands are smeared by 0.1 eV, and their lifetimes, which would smooth peaks and dips, are left out.", "A reflectance is a flat surface's at normal incidence, and the colour is that of its mirror reflection in daylight. They and ε are means over polarisations. The film is free-standing and has that mean ε, and the sunlight is AM1.5G. The sphere is far smaller than the wavelength, and a value for a range is a mean over photon energy. The dip is the lowest clear local minimum from 390 to 750 nm, and its place is only rough.", "The lowest plasmon is taken as the first energy at which ε₁ rises through zero with an ε₂ under 2, or under 5 if that zero is sharp."], "values": {"unscreened_plasma_energy_of_free_electrons_eV": 4.93, "least_unscreened_plasma_energy_over_polarisations_eV": 4.05, "polarisation_of_plasmon_and_onset": "across c", "lowest_plasmon_eV": null, "interband_onset_eV": null, "reflectance_percent": {"450 nm": 71, "550 nm": 68, "633 nm": 65, "650 nm": 65}, "permittivity_at_633_nm": {"ε1": 3.8, "ε2": 46}, "dip_in_reflectance": {"wavelength_nm": 670, "reflectance_percent": 65}, "interband_ε2": {"0.5 eV": 54, "0.75 eV": 49, "1 eV": 62, "1.25 eV": 62, "1.5 eV": 53, "2 eV": 46, "3 eV": 26, "5 eV": 7.3}, "colour_CIELAB": {"L*": 86, "a*": -2, "b*": -3, "C*": 3}, "sunlight_absorbed_by_an_opaque_piece_percent": 32, "daylight_through_a_10_nm_film_percent": 7, "width_of_hyperbolic_range_eV": 0.0, "absorption_of_a_small_sphere_in_water_um2_per_um3": {"400 to 700 nm": 6.4, "700 to 1350 nm": 2.5}, "mean_interband_ε2_from_800_to_2500_nm": 57}, "structure": {"cell": {"a": 3.829, "c": 11.441}, "sites": [["W", "2g", 0, 0, 0.3258], ["Rh", "1c", 0.5, 0.5, 0], ["Rh", "2e", 0, 0.5, 0.5], ["Rh", "2h", 0.5, 0.5, 0.3358], ["Rh", "4i", 0, 0.5, 0.1704], ["Zn", "1a", 0, 0, 0]], "relaxed_in": "r²SCAN", "starting_structure": "a calculated one from the Alexandria database"}, "ground_state": {"method": "r²SCAN", "program": "dft", "energy_above_hull_meV_per_atom": 5, "magnetic_order": "none"}, "notes_on_the_results": {"notes": ["The free electrons' plasma energy is 4.93 eV (5.3 across c and 4.0 along c). The plasmon is given for light polarised across c, where the crystal conducts best. That polarisation's ε₁ first rises through zero at 0.70 eV, but with an ε₂ of 57 that is too damped to count as a plasmon. That polarisation has no plasmon up to 24 eV.", "Up to 8 eV, the mean ε₂ of the transitions between bands has a local peak of 65 at 1.1 eV. For light polarised across c, the ε₂ of the transitions between bands is already over 1 at 0.3 eV, the lowest energy that is looked at, so no onset is given.", "At 633 nm, depending on the polarisation, it reflects 66% across c and 64% along c, a contrast of 3 points by the unrounded values.", "The absorption of a small sphere of it in water has no strong, clear peak between 0.5 and 5 eV, but rises to 57 μm² per μm³ by 5 eV. The sphere's plasmon needs ε₁ near −3.5 and a small ε₂."]}, "run_times": {"this_property": ["r²SCAN single point with independent-particle optics (12 atoms, 384 k-points, 192-point k-mesh for the optics, 207 bands, k·p interpolation between the k-points): 3.3 min on 4 vCPUs (Intel Xeon)."]}}